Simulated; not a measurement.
{"formula": "Hf2ON2", "space_group": "P1", "property": "Bader charges", "method": {"name": "r²SCAN, with Bader's analysis of the density", "program": "our DFT code", "known_error": "In our tests on over 100 crystals, our DFT code's and VASP's mean charges of an element differed by 0.01 e in the median, and by about 0.3 e at most, in perchlorates, where our DFT code's match a calculation with all the electrons."}, "notes": ["Sites are numbered by element in the order of the structure's list, and are given only where an element's atoms differ by 0.05 e or more.", "A Bader charge is not an oxidation state: in a salt it's usually smaller, and in an alloy it also counts how the atoms share the space.", "Our own script averages the atoms' charges, and gives any maximum of the density on a bond between two like atoms of a non-metal or metalloid to those atoms.", "The values leave out spin–orbit coupling.", "The remaining notes are on the crystal's structure and ground state.", "The gap in r²SCAN is typically 20 to 30% too narrow, by our tests."], "caution": "The crystal's structure or ground state is in some doubt; see the notes after the results.", "structure": {"cell": {"a": 8.681, "b": 8.705, "c": 8.712, "alpha": 109.54, "beta": 109.54, "gamma": 109.22}, "sites": [["Hf", "1a", 0, 0, 0], ["Hf", "1a", 0.0004, 0.5081, 0.494], ["Hf", "1a", 0.0399, 0.3023, 0.8128], ["Hf", "1a", 0.2172, 0.2576, 0.5354], ["Hf", "1a", 0.2505, 0.0463, 0.7817], ["Hf", "1a", 0.2579, 0.5555, 0.2785], ["Hf", "1a", 0.2831, 0.8266, 0.0201], ["Hf", "1a", 0.4679, 0.7937, 0.7494], ["Hf", "1a", 0.4982, 0.5835, 0.0682], ["Hf", "1a", 0.5049, 0.0779, 0.5669], ["Hf", "1a", 0.5296, 0.2898, 0.3021], ["Hf", "1a", 0.7072, 0.7572, 0.5239], ["Hf", "1a", 0.7605, 0.044, 0.2793], ["Hf", "1a", 0.762, 0.5521, 0.79], ["Hf", "1a", 0.7959, 0.3377, 0.0407], ["Hf", "1a", 0.9773, 0.8036, 0.2574], ["O", "1a", 0.0123, 0.2694, 0.0521], ["O", "1a", 0.2692, 0.511, 0.5219], ["O", "1a", 0.4796, 0.3211, 0.5378], ["O", "1a", 0.5127, 0.0367, 0.3198], ["O", "1a", 0.5247, 0.0771, 0.8287], ["O", "1a", 0.7043, 0.5313, 0.0054], ["O", "1a", 0.7987, 0.5524, 0.5578], ["O", "1a", 0.9812, 0.0149, 0.7383], ["N", "1a", 0.0215, 0.7666, 0.018], ["N", "1a", 0.0237, 0.5849, 0.2892], ["N", "1a", 0.2022, 0.7701, 0.7402], ["N", "1a", 0.2251, 0.0041, 0.5117], ["N", "1a", 0.2384, 0.5778, 0.0429], ["N", "1a", 0.2844, 0.088, 0.0521], ["N", "1a", 0.3038, 0.3181, 0.8185], ["N", "1a", 0.482, 0.5022, 0.2765], ["N", "1a", 0.4884, 0.8196, 0.5069], ["N", "1a", 0.5256, 0.8088, 0.0102], ["N", "1a", 0.7179, 0.7798, 0.7887], ["N", "1a", 0.7314, 0.2695, 0.2291], ["N", "1a", 0.7705, 0.8212, 0.3322], ["N", "1a", 0.7815, 0.3041, 0.7715], ["N", "1a", 0.9832, 0.288, 0.5551], ["N", "1a", 0.9935, 0.0622, 0.2472]], "relaxed_in": "r²SCAN", "starting_structure": "a calculated one from the Materials Project"}, "values": {"mean_charges_e": {"Hf": 2.51, "O": -1.42, "N": -1.8}, "charges_of_unlike_sites_e": {"Hf1": 2.49, "Hf2": 2.51, "Hf3": 2.51, "Hf4": 2.51, "Hf5": 2.54, "Hf6": 2.51, "Hf7": 2.49, "Hf8": 2.53, "Hf9": 2.48, "Hf10": 2.53, "Hf11": 2.53, "Hf12": 2.5, "Hf13": 2.49, "Hf14": 2.55, "Hf15": 2.55, "Hf16": 2.47}, "mean_basin_volumes_Å3": {"Hf": 10.7, "O": 12.9, "N": 14.5}}, "ground_state": {"method": "r²SCAN", "program": "our DFT code", "energy_above_hull_meV_per_atom": 6, "magnetic_order": "none"}, "notes_on_the_results": {"notes": ["The remaining notes are on the crystal's structure and ground state.", "The crystal lies 6 meV per atom above another structure of this formula, one from the Materials Project in space group P1 too but with its atoms arranged differently."]}, "run_times": {"this_property": ["Our DFT code, r²SCAN single point with Bader charges (40 atoms, 96 k-points): 3.1 min on 16 vCPUs (Intel Xeon)."]}}